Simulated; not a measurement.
{"film": "amorphous GeSe₂", "gas": "Ne", "method": "Plane-wave PAW DFT in VASP 6.6.1, at Γ, in fixed periodic cells with one neutral molecule or atom of the gas. The learned potential PET-MAD-S 1.6, with D3, proposed the sites and paths, and chose the optimiser's steps. Any structure here was then relaxed on r²SCAN+rVV10's own forces, with a cutoff of 400 eV and VASP's standard PAW datasets for most non-metals. Those settings also gave the vibrations, and leave multiple bonds such as N₂'s about 1% too long. Energies are single points at those structures, with more accurate datasets and a cutoff of 600 eV, in r²SCAN+rVV10, rev-vdW-DF2, PBE0-D3(BJ) and r²SCAN. The last lacks long-range dispersion, and any of them may prefer another site or path than the first's. Spin is assumed to be absent. Energies have no zero-point or thermal term, unless they say so.", "cells": "The film is modelled by 6 periodic cells, with no surface, which were chosen from 10 for a low energy and a wide gap. First a learned NEP potential quenched them from the melt at a median of about 0.5 K/ps under 0.3 GPa, and the learned PET-MAD-S 1.6 annealed those. r²SCAN, in an earlier build of our DFT code, then aged each by keeping whichever of over 100 local disturbances lowered it, and r²SCAN+rVV10 relaxed it to zero stress. This case tried 5 of them, with their atoms relaxed again in VASP.", "check_against_measurements": "This case has no verdict of its own. r²SCAN+rVV10's medians, with zero-point energy, were compared with measurements by marks that were set beforehand. For He, Ne, H₂, O₂, Ar and N₂ in plain, melt-quenched amorphous SiO₂ they're 0.07 eV from silica glass's heats of solution on average, and five bind too strongly. That passes the mark of 0.1 eV, but is 64% of their mean size, so it shows little more than that they're small. SiO₂ of ordinary density that was built by bond switching does the same.", "known_errors": "These are in r²SCAN+rVV10, with percentages of the values' mean size. A case's cells scatter by 0.12 eV (33%) on average, as a standard deviation, so a median of five is itself rough. In cells of 22 films, nearly all of light elements, eight k-points, relaxing at the final settings, or single points in a second code (our DFT code) each moved the value by at most 0.006 eV (under 2%) on average, as did eight copies of the cell with one molecule, in the learned potential. A harder search from another seed found a site more than 0.05 eV lower in 1 of 30 cells, by 0.38 eV (57% of that one).", "film_alone": {"atoms_in_a_cell": {"Ge": 34, "Se": 68}, "density_g_per_cm3": 4.17, "median_gap_at_Γ_eV": {"r²SCAN+rVV10": 1.17, "rev-vdW-DF2": 0.94, "PBE0-D3(BJ)": 2.36, "r²SCAN": 1.17}}, "definitions": "A cell's energy of solution is that of moving one molecule or atom from the vacuum to the lowest site found in that cell, and is negative where it binds. The gas has to stay whole, with no new covalent bond, though it may bind to a metal's ion, and H₂O, NH₃, HF and H₂ to any cation. The potential relaxed it from dozens of starts in each cell, and r²SCAN+rVV10 from the lowest few of those. A real film also has rare sites that cells so small lack, which could hold the first of a gas more tightly. The gas's vibrations are harmonic, with the film held. One whose force constant is negative or under 0.05 eV/Å² is listed as soft, and is raised to that wherever it's used. The film's strain energy is that of its atoms as they stand, with the gas taken away, minus the relaxed film's. Two of the film's atoms count as bonded up to 0.33 Å beyond their covalent radii's sum, but not a metal to a metal, Si or Ge, nor two cations that only share an edge. A bond is listed as broken or made only if their distance also changes by more than 0.5 Å.", "cells_with_a_value": 5, "median_energy_of_solution_eV": {"r²SCAN+rVV10": -0.13, "rev-vdW-DF2": -0.08, "PBE0-D3(BJ)": -0.07, "r²SCAN": -0.05}, "methods_with_dispersion_agree": {"on_the_sign": true, "spread_eV": 0.06, "as_a_percent_of_r²SCAN+rVV10's": 46}, "r²SCAN+rVV10's_median_with_the_gas's_zero-point_energy_eV": -0.12, "by_cell": {"cell 1": {"energy_above_the_free_gas_eV": {"r²SCAN+rVV10": -0.13, "rev-vdW-DF2": -0.07, "PBE0-D3(BJ)": -0.06, "r²SCAN": -0.04}, "r²SCAN+rVV10": {"zero-point_energy_above_the_free_gas's_eV": 0.01, "gas's_wavenumbers_per_cm": [50, 60, 80], "nearest_contacts_Å": "Ne···Se 3.34, Ne···Se 3.35, Ne···Se 3.40, Ne···Se 3.46, Ne···Se 3.50, Ne···Se 3.60", "gas's_Bader_charge": -0.04, "from_its_centre_to_the_untouched_film's_nearest_atom_Å": 3.33, "film's_largest_move_Å": "Se 0.04", "film's_strain_energy_eV": 0.0, "film's_bonds_changed": "none", "film's_atoms_within_4_Å_of_that_centre": "Se -1.32 -2.96 0.85; Se -3.13 0.11 -1.18; Se -0.55 2.29 2.45; Se 2.79 2.05 -0.05; Se 2.83 0.76 1.92; Se 1.03 -2.67 -2.17; Se -0.56 3.09 -1.88; Ge 0.65 -3.81 -0.13; Se 0.38 -1.07 3.77; Ge -1.43 0.47 3.70"}}, "cell 2": {"energy_above_the_free_gas_eV": {"r²SCAN+rVV10": -0.13, "rev-vdW-DF2": -0.09, "PBE0-D3(BJ)": -0.08, "r²SCAN": -0.05}, "r²SCAN+rVV10": {"zero-point_energy_above_the_free_gas's_eV": 0.01, "gas's_wavenumbers_per_cm": [40, 50, 50], "nearest_contacts_Å": "Ne···Se 3.58, Ne···Se 3.58, Ne···Se 3.64, Ne···Se 3.66, Ne···Se 3.72, Ne···Se 3.78", "gas's_Bader_charge": -0.03, "from_its_centre_to_the_untouched_film's_nearest_atom_Å": 3.58, "film's_largest_move_Å": "Se 0.02", "film's_strain_energy_eV": 0.0, "film's_bonds_changed": "none", "film's_atoms_within_4_Å_of_that_centre": "Se 1.39 -1.82 2.76; Se 2.51 1.96 -1.65; Se 0.05 3.62 -0.42; Se -1.89 -1.67 -2.65; Se -0.15 -3.64 -0.77; Se 2.44 -1.32 -2.55; Se -3.37 -1.33 1.21"}}, "cell 3": {"energy_above_the_free_gas_eV": {"r²SCAN+rVV10": -0.12, "rev-vdW-DF2": -0.1, "PBE0-D3(BJ)": -0.08, "r²SCAN": -0.05}, "r²SCAN+rVV10": {"zero-point_energy_above_the_free_gas's_eV": 0.01, "gas's_wavenumbers_per_cm": ["soft", 40, 50], "nearest_contacts_Å": "Ne···Se 3.65, Ne···Se 3.67, Ne···Se 3.80, Ne···Se 3.83, Ne···Se 3.95, Ne···Se 4.03", "gas's_Bader_charge": -0.02, "from_its_centre_to_the_untouched_film's_nearest_atom_Å": 3.64, "film's_largest_move_Å": "Se 0.03", "film's_strain_energy_eV": 0.0, "film's_bonds_changed": "none", "film's_atoms_within_4_Å_of_that_centre": "Se -0.12 -3.64 0.26; Se 1.03 -1.94 -2.94; Se -0.84 1.70 3.29; Se 1.56 1.82 -2.99; Se 3.80 -0.57 -0.91"}}, "cell 4": {"energy_above_the_free_gas_eV": {"r²SCAN+rVV10": -0.13, "rev-vdW-DF2": -0.08, "PBE0-D3(BJ)": -0.07, "r²SCAN": -0.05}, "r²SCAN+rVV10": {"zero-point_energy_above_the_free_gas's_eV": 0.01, "gas's_wavenumbers_per_cm": [40, 50, 70], "nearest_contacts_Å": "Ne···Se 3.37, Ne···Se 3.43, Ne···Se 3.58, Ne···Se 3.63, Ne···Ge 3.67, Ne···Ge 3.73", "gas's_Bader_charge": -0.03, "from_its_centre_to_the_untouched_film's_nearest_atom_Å": 3.36, "film's_largest_move_Å": "Se 0.03", "film's_strain_energy_eV": 0.0, "film's_bonds_changed": "none", "film's_atoms_within_4_Å_of_that_centre": "Se -2.25 -2.25 -1.09; Se 2.49 2.24 -0.78; Se 1.86 -1.66 2.56; Se -0.78 3.55 0.12; Ge -1.62 1.26 3.04; Ge 1.45 1.86 -2.89; Se 1.79 -0.48 -3.31; Se -0.89 2.33 -2.86; Se -3.44 1.63 -0.48; Se 0.63 2.36 3.00"}}, "cell 5": {"energy_above_the_free_gas_eV": {"r²SCAN+rVV10": -0.12, "rev-vdW-DF2": -0.08, "PBE0-D3(BJ)": -0.07, "r²SCAN": -0.04}, "r²SCAN+rVV10": {"zero-point_energy_above_the_free_gas's_eV": 0.01, "gas's_wavenumbers_per_cm": ["soft", 40, 70], "nearest_contacts_Å": "Ne···Se 3.50, Ne···Se 3.52, Ne···Se 3.61, Ne···Se 3.66, Ne···Se 3.70, Ne···Ge 3.84", "gas's_Bader_charge": -0.03, "from_its_centre_to_the_untouched_film's_nearest_atom_Å": 3.45, "film's_largest_move_Å": "Se 0.06", "film's_strain_energy_eV": 0.0, "film's_bonds_changed": "none", "film's_atoms_within_4_Å_of_that_centre": "Se 1.76 0.61 -2.97; Se -1.71 0.50 3.04; Se -3.39 -1.21 0.26; Se 0.98 -2.51 2.47; Se 0.23 3.69 -0.23; Ge 3.40 1.17 -1.35; Se 3.80 -0.21 0.51"}}}, "run_times": ["r²SCAN+rVV10 relaxation and vibrations of the free gas, in VASP (1 atoms): 50 s on 16 vCPUs (AMD EPYC).", "single points in r²SCAN+rVV10, then rev-vdW-DF2, then r²SCAN, then PBE0-D3(BJ), in VASP, 16 runs (1 to 103 atoms): 209 to 9,068 s each on 16 vCPUs (AMD EPYC, Intel Xeon).", "r²SCAN+rVV10 relaxation of the film alone, in VASP, 12 runs (102 atoms): 544 to 3,826 s each on 16 vCPUs (AMD EPYC, Intel Xeon).", "the search for sites and paths with the learned potential PET-MAD-S 1.6, 5 runs (103 atoms): 1,021 to 2,216 s each on 16 vCPUs (AMD EPYC, Intel Xeon).", "r²SCAN+rVV10 relaxation of the gas at a site, in VASP, 20 runs (103 atoms): 354 to 1,917 s each on 16 vCPUs (AMD EPYC, Intel Xeon).", "r²SCAN+rVV10 search for the saddle at a top, in VASP, 27 runs (103 atoms): 1,165 to 5,417 s each on 16 vCPUs (AMD EPYC, Intel Xeon).", "r²SCAN+rVV10 relaxations from both sides of the highest top, in VASP, 5 runs (103 atoms): 4,820 to 12,116 s each on 16 vCPUs (AMD EPYC, Intel Xeon).", "single points in r²SCAN+rVV10, in VASP, 10 runs (102 atoms): 757 to 1,830 s each on 16 vCPUs (AMD EPYC, Intel Xeon).", "r²SCAN+rVV10 vibrations of the gas in the held film, in VASP, 10 runs (103 atoms): 1,131 to 2,400 s each on 16 vCPUs (AMD EPYC, Intel Xeon)."]}